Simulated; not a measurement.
{"series": "Core levels after adsorption of the chlorosilanes on AlN(0001), with OH on three in four of the top Al atoms and H₂O on the rest", "what_changes": "the number of Cl", "about": "These values are gathered from the members' own records, and the series may have further members that aren't given here. A pair of members is compared in the methods that have both. The methods disagree on it if two put it in opposite orders, each by more than any stated margin, and it's otherwise too close to tell if one is within that margin. Signs are counted likewise. A percentage is null where the mean size is within the margin. Agreement between methods doesn't show that they're right.", "quantities": [{"quantity": "Si 2p3/2 binding energy from the clean face's vacuum level, in eV", "methods_and_checks": ["Plane-wave PAW DFT in VASP 6.6.1, as the difference of total energies with and without a core hole, corrected on a surface for the hole's periodic images. Each functional takes the same structure, which r²SCAN+rVV10 in our DFT code relaxed, mostly from a learned potential's proposal. Each element's binding energies are tied to one measured line, so the functionals' agreement on their size shows little, and it's their changes between members that test them. The runs have a frozen core, and on our test molecules r²SCAN's 2p shifts of Al, Si, P and S were on average 6 to 7% larger than all-electron PySCF's, by up to 0.6 eV, and some metals' were off by as large a share or more. A small shift whose initial- and final-state parts nearly cancel can be off by a larger one. A member with unlike atoms of an element gives the sort that its note names. Unless the quantity names an element, that atom can be of another element from one member to the next, as the one that binds comes first. Outside metals each face has its own zero, its vacuum level, so a change of binding energy between faces includes that of their potentials, and spectra wouldn't show it as it stands. Members can differ in their site and coverage, and their own records have the known errors."], "members": [{"member": "SiH2Cl2", "note": "2p3/2 of Si in SiH2Cl2, bonded to 2 H and 2 Cl, and to O of the surface; its own record has a doubt; its sort is unchecked against measurements", "r²SCAN": 106.38, "HSE06": 106.43, "PBEsol": 106.24}, {"member": "SiCl4", "note": "2p3/2 of Si in SiCl4, bonded to 4 Cl, and to O of the surface; its own record has a doubt; its sort is unchecked against measurements", "r²SCAN": 108.0, "HSE06": 108.09, "PBEsol": 107.76}], "agreement": {"margin": 0.1, "all methods": {"on_each_member's_sign": {"agree": 2, "disagree": 0}, "on_each_pair's_order": {"agree": 1, "disagree": 0}}, "HSE06 against r²SCAN": {"on_each_member's_sign": {"agree": 2, "disagree": 0}, "on_each_pair's_order": {"agree": 1, "disagree": 0}, "mean_difference": 0.07, "mean_absolute_difference_as_percent_of_the_mean_size": 0.1, "mean_absolute_difference_in_changes_between_members_as_percent_of_their_mean_size": 2.5}, "PBEsol against r²SCAN": {"on_each_member's_sign": {"agree": 2, "disagree": 0}, "on_each_pair's_order": {"agree": 1, "disagree": 0}, "mean_difference": -0.19, "mean_absolute_difference_as_percent_of_the_mean_size": 0.2, "mean_absolute_difference_in_changes_between_members_as_percent_of_their_mean_size": 6.2}}}, {"quantity": "shift of the named atom's line from the free molecule's, in eV", "methods_and_checks": ["Plane-wave PAW DFT in VASP 6.6.1, as the difference of total energies with and without a core hole, corrected on a surface for the hole's periodic images. Each functional takes the same structure, which r²SCAN+rVV10 in our DFT code relaxed, mostly from a learned potential's proposal. Each element's binding energies are tied to one measured line, so the functionals' agreement on their size shows little, and it's their changes between members that test them. The runs have a frozen core, and on our test molecules r²SCAN's 2p shifts of Al, Si, P and S were on average 6 to 7% larger than all-electron PySCF's, by up to 0.6 eV, and some metals' were off by as large a share or more. A small shift whose initial- and final-state parts nearly cancel can be off by a larger one. A member with unlike atoms of an element gives the sort that its note names. Unless the quantity names an element, that atom can be of another element from one member to the next, as the one that binds comes first. Outside metals each face has its own zero, its vacuum level, so a change of binding energy between faces includes that of their potentials, and spectra wouldn't show it as it stands. Members can differ in their site and coverage, and their own records have the known errors."], "members": [{"member": "SiH2Cl2", "note": "2p3/2 of Si in SiH2Cl2, bonded to 2 H and 2 Cl, and to O of the surface; counted from free SiH2Cl2's Si bonded to 2 H and 2 Cl; its own record has a doubt; its sort is unchecked against measurements", "r²SCAN": -2.47, "HSE06": -2.45, "PBEsol": -2.49}, {"member": "SiCl4", "note": "2p3/2 of Si in SiCl4, bonded to 4 Cl, and to O of the surface; counted from free SiCl4's Si bonded to 4 Cl; its own record has a doubt; its sort is unchecked against measurements", "r²SCAN": -2.2, "HSE06": -2.19, "PBEsol": -2.23}], "agreement": {"margin": 0.1, "all methods": {"on_each_member's_sign": {"agree": 2, "disagree": 0}, "on_each_pair's_order": {"agree": 1, "disagree": 0}}, "HSE06 against r²SCAN": {"on_each_member's_sign": {"agree": 2, "disagree": 0}, "on_each_pair's_order": {"agree": 1, "disagree": 0}, "mean_difference": 0.015, "mean_absolute_difference_as_percent_of_the_mean_size": 0.6, "mean_absolute_difference_in_changes_between_members_as_percent_of_their_mean_size": 3.7}, "PBEsol against r²SCAN": {"on_each_member's_sign": {"agree": 2, "disagree": 0}, "on_each_pair's_order": {"agree": 1, "disagree": 0}, "mean_difference": -0.025, "mean_absolute_difference_as_percent_of_the_mean_size": 1.1, "mean_absolute_difference_in_changes_between_members_as_percent_of_their_mean_size": 3.7}}}, {"quantity": "Cl 2p3/2 binding energy from the clean face's vacuum level, in eV", "methods_and_checks": ["Plane-wave PAW DFT in VASP 6.6.1, as the difference of total energies with and without a core hole, corrected on a surface for the hole's periodic images. Each functional takes the same structure, which r²SCAN+rVV10 in our DFT code relaxed, mostly from a learned potential's proposal. Each element's binding energies are tied to one measured line, so the functionals' agreement on their size shows little, and it's their changes between members that test them. The runs have a frozen core, and on our test molecules r²SCAN's 2p shifts of Al, Si, P and S were on average 6 to 7% larger than all-electron PySCF's, by up to 0.6 eV, and some metals' were off by as large a share or more. A small shift whose initial- and final-state parts nearly cancel can be off by a larger one. A member with unlike atoms of an element gives the sort that its note names. Unless the quantity names an element, that atom can be of another element from one member to the next, as the one that binds comes first. Outside metals each face has its own zero, its vacuum level, so a change of binding energy between faces includes that of their potentials, and spectra wouldn't show it as it stands. Members can differ in their site and coverage, and their own records have the known errors."], "members": [{"member": "SiH2Cl2", "note": "2p3/2 of Cl in SiH2Cl2, bonded to Si; its own record has a doubt; its sort is unchecked against measurements", "r²SCAN": 203.18, "HSE06": 203.12, "PBEsol": 203.24}, {"member": "SiCl4", "note": "2p3/2 of Cl in SiCl4, bonded to Si; the mean of 2 at 203.32 and 2 at 204.20 in r²SCAN; its own record has a doubt; its sort is unchecked against measurements", "r²SCAN": 203.76, "HSE06": 203.74, "PBEsol": 203.79}], "agreement": {"margin": 0.1, "all methods": {"on_each_member's_sign": {"agree": 2, "disagree": 0}, "on_each_pair's_order": {"agree": 1, "disagree": 0}}, "HSE06 against r²SCAN": {"on_each_member's_sign": {"agree": 2, "disagree": 0}, "on_each_pair's_order": {"agree": 1, "disagree": 0}, "mean_difference": -0.04, "mean_absolute_difference_as_percent_of_the_mean_size": 0.0, "mean_absolute_difference_in_changes_between_members_as_percent_of_their_mean_size": 6.9}, "PBEsol against r²SCAN": {"on_each_member's_sign": {"agree": 2, "disagree": 0}, "on_each_pair's_order": {"agree": 1, "disagree": 0}, "mean_difference": 0.045, "mean_absolute_difference_as_percent_of_the_mean_size": 0.0, "mean_absolute_difference_in_changes_between_members_as_percent_of_their_mean_size": 5.2}}}]}